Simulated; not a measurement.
{"formula": "CuInGa4Se8", "space_group": "P-42m", "property": "spin–orbit splittings at the band edges", "method": {"name": "r²SCAN with spin–orbit coupling", "program": "dft", "known_error": "In our tests on 11 semiconductors with no atom heavier than tellurium, r²SCAN's split-off energies were typically 5% under the measured ones (in Carrier and Wei, arXiv:cond-mat/0403409), while its gaps are usually too narrow, and its spin splittings have had only one test against measurement (Sakano et al., arXiv:1205.3005)."}, "notes": ["The bands, and so the gap, were made self-consistent with spin–orbit coupling, with no atom moved.", "The remaining notes are on the crystal's structure and ground state.", "r²SCAN+rVV10 puts Cu's and Ag's filled d levels too high, so such a compound's gap is typically 0.6 to 1.1 eV too narrow, and can close."], "caution": "Some of these results are doubtful; see the notes after them.", "values": {"r²SCAN_gap_without_the_coupling_eV": 0.75, "r²SCAN_gap_with_the_coupling_eV": 0.74, "valence_top_at": "A", "conduction_bottom_at": "Γ", "valence_spin_splitting_meV": 0, "valence_spin_splitting_coefficient_α_eV_Å": "under 0.05", "conduction_spin_splitting_meV": 0, "conduction_spin_splitting_coefficient_α_eV_Å": 0.09}, "structure": {"cell": {"a": 5.459, "c": 11.344}, "sites": [["Cu", "1a", 0, 0, 0], ["In", "1b", 0.5, 0.5, 0.5], ["Ga", "4m", 0, 0.5, 0.2376], ["Se", "4n", 0.2212, 0.2212, 0.3729], ["Se", "4n", 0.2634, 0.2634, 0.8862]], "relaxed_in": "r²SCAN+rVV10", "starting_structure": "a calculated one, made by putting other elements into a structure from the Materials Project or the Crystallography Open Database and relaxing it with the learned potential PET-OMat"}, "ground_state": {"method": "r²SCAN+rVV10", "program": "dft", "energy_above_hull_meV_per_atom": 8, "magnetic_order": "none"}, "notes_on_the_results": {"notes": ["r²SCAN's gap with the coupling, 0.74 eV, is well under HSE06's with spin–orbit coupling, 1.39, which can make the spin splittings many times too large.", "Without the coupling, neither edge is a threefold level that lies clear of the other bands, so no split-off energy is given.", "Spins at the valence edge: the band's two branches lie within 1 meV of each other. Near A they have no splitting that is linear in k, or one with a coefficient under 0.05 eV Å.", "Spins at the conduction edge: the band's two branches lie within 1 meV of each other. Near Γ they part by 2αk, with a linear coefficient α of 0.09 eV Å across [0 0 1] and next to nothing along it. The spins turn the opposite way to k as k goes round the point, in Dresselhaus's pattern. Their component along any one axis makes up at most 50% of their squared length, with each direction of k weighted by its splitting squared. Rashba's pattern makes up 0% of the spins' squared length, with the same weights."]}, "run_times": {"this_property": ["r²SCAN single point, 2 runs (14 atoms): 15 s (32 k-points) and 29 s (128 k-points) on 4 vCPUs (AMD EPYC).", "r²SCAN single point with band energies (14 atoms, 64 k-points, bands at 63 k-points): 17 s on 16 vCPUs (AMD EPYC).", "r²SCAN single point with band energies (14 atoms, 64 k-points, bands at 20 k-points): 17 s on 4 vCPUs (AMD EPYC).", "r²SCAN+SOC single point with band energies (14 atoms, 75 k-points, with a search for the band edges over many further k-points): 90 s on 16 vCPUs (AMD EPYC).", "Together these used 33 vCPU-minutes."]}}